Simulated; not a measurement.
{"formula": "Mg3ReH7", "space_group": "P6_3/mmc", "property": "surface energy and band edges", "of": {"face": "(1 0 -1 0)", "termination": "Mg2H3, with 4 H at 0.70 Å beneath it as cut"}, "method": {"name": "r²SCAN on a slab, with HSE06 for the band edges that are marked so", "program": "dft", "known_error": "In our tests on ten faces, ionisation energies were on average 0.4 eV off in HSE06 and 0.8 in r²SCAN, and up to 1.1 and 1.7 too low (MgO), and seven faces' affinities 0.3 and 0.4 eV off on average, and up to 0.9 and 1.2; the surface energy is untested."}, "notes": ["The band edges are the crystal's own, and leave out the face's states in the gap.", "The cut breaks 7.9 Mg–H (2.23 Å) bonds per nm², besides 15.7 Mg–H (2.43 Å) contacts, for the two new faces together.", "The slab is bare and stoichiometric. A learned potential (PET-OMat) chose its cut and starting positions, from which r²SCAN relaxed it, with its middle held. A reconstruction may have been missed.", "The values leave out spin–orbit coupling.", "The remaining notes are on the crystal's structure and ground state.", "The gap in r²SCAN is typically 20 to 30% too narrow, by our tests."], "caution": "Some of these results are doubtful; see the notes after them.", "structure": {"cell": {"a": 4.822, "c": 10.553}, "sites": [["Mg", "2b", 0, 0, 0.25], ["Mg", "4f", "1/3", "2/3", 0.0686], ["Re", "2a", 0, 0, 0], ["H", "2c", "1/3", "2/3", 0.25], ["H", "12k", 0.1685, 0.337, 0.5981]], "relaxed_in": "r²SCAN", "starting_structure": "a calculated one from the Materials Project", "slab": {"atoms": 110, "thickness_A": 20.9, "surface_cell": {"a": 4.82, "b": 10.55, "gamma": 90.0}}}, "values": {"surface_energy_J_per_m2": 0.5, "ionisation_energy_eV": 4.3, "electron_affinity_eV": 1.3, "ionisation_energy_hse06_eV": 4.75, "electron_affinity_hse06_eV": 1.08, "gap_at_face_eV": 2.79, "filled_surface_states_above_valence_top_eV": 0.11, "empty_surface_states_below_conduction_bottom_eV": 0.11, "tensile_surface_stress_averaged_over_directions_N_per_m": 0.7, "outer_atoms_move_out_from_slab_middle_A": {"Mg": -0.32, "H": 0.11}}, "ground_state": {"method": "r²SCAN", "program": "dft", "energy_above_hull_meV_per_atom": 0, "magnetic_order": "none"}, "notes_on_the_results": {"notes": ["Relaxed in a learned potential, the crystal itself gains a little by distorting, which may have lowered this surface energy by up to 0.03 J/m².", "The lowest of the face's empty states lies only 1.41 eV under the vacuum level, and so may reach well outside the face."]}, "run_times": {"this_property": ["The learned potential PET-OMat, first guess at the structure, which DFT may not use (22 atoms): 8 s on 4 vCPUs (AMD EPYC).", "The learned potential PET-OMat, screening and relaxations of candidate slabs, 5 runs: from 9 s (at most 128 atoms) to 6.8 min (at most 200 atoms, 4 faces) on 16 vCPUs, summing to 20 min.", "r²SCAN relaxation in a fixed cell, 6 runs (cell with vacuum): from 25 s (66 atoms, 8 k-points, 5 steps) to 2.3 min (242 atoms, 4 k-points, 8 steps) on 16 vCPUs, summing to 5.8 min.", "r²SCAN single point, 8 runs (cell with vacuum): from 12 s (66 atoms, 10 k-points) to 55 s (242 atoms, 4 k-points) on 16 vCPUs, summing to 3.4 min.", "r²SCAN single point, 4 runs: from 9 s (22 atoms, 60 k-points) to 18 s (66 atoms, 6 k-points, cell with vacuum) on 4 vCPUs (AMD EPYC), summing to 53 s.", "r²SCAN single point with band energies, 3 runs (cell with vacuum): from 35 s (110 atoms, 10 k-points, bands at 18 k-points) to 2.5 min (242 atoms, 4 k-points, bands at 12 k-points) on 16 vCPUs, summing to 4.5 min.", "r²SCAN single point with band energies, 2 runs (22 atoms, bands at 1 k-point): 6 s (32 k-points) and 7 s (50 k-points) on 4 vCPUs (AMD EPYC).", "HSE06 single point with band energies (22 atoms, 32 k-points, bands at 2 k-points): 13 s on 16 vCPUs (AMD EPYC).", "HSE06 single point, 3 runs (cell with vacuum): from 41 s (66 atoms, 6 k-points) to 2.5 min (154 atoms, 2 k-points) on 16 vCPUs (AMD EPYC), summing to 4.7 min.", "Together these used 10 vCPU-hours.", "These runs were for 3 cuts of its faces together."]}}